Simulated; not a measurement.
{"formula": "NbV4In", "space_group": "F-43m", "property": "relaxed structure and formation energy", "method": {"name": "r²SCAN", "program": "dft", "known_error": "On magnetic metals in our tests, it missed measured formation enthalpies by 0.08 eV per atom and volumes by 2% on average. Its competing phases and elements may have used any of our builds. Put on one zero, their energies agreed within 0.13 meV per atom in nine of ten, but about one magnetic run in fifty ended in another state."}, "notes": ["A learned potential took the relaxation's first steps, and DFT finished it. No distortion of lower symmetry was looked for, except any that an order of spins or orbitals brings, so the crystal may be unstable against one.", "The hull is built from a list of measured and predicted phases of these elements, in the same method. Most of those were relaxed by a learned potential and then loosely by DFT, which in a few left the potential's cell as it was.", "In our tests the cohesive energies of 22 transition metals missed by 0.4 eV per atom on average, and a compound carries its elements' errors in proportion.", "The states at the Fermi level are averaged over about 0.1 eV.", "The formation energy is relative to bcc Nb, bcc V and tetragonal In.", "Our list of phases has no other structure of this formula, so none was compared."], "caution": "Some of these results are doubtful; see the notes after them.", "structure": {"cell": {"a": 7.172}, "sites": [["Nb", "4a", 0, 0, 0], ["V", "16e", 0.6284, 0.6284, 0.6284], ["In", "4c", 0.25, 0.25, 0.25]], "relaxed_in": "r²SCAN", "before_relaxation": {"source": "a calculated one from the Alexandria database", "space_group": "F-43m", "cell": {"a": 7.208}, "sites": [["Nb", "4a", 0, 0, 0], ["V", "16e", 0.628, 0.628, 0.628], ["In", "4c", 0.25, 0.25, 0.25]]}}, "values": {"formation_energy_eV_per_atom": 0.027, "energy_above_hull_meV_per_atom": 126, "cohesive_energy_eV_per_atom": 4.56, "band_gap_eV": 0.0, "states_at_fermi_level_per_eV_per_atom": 1.15, "unenhanced_sommerfeld_coefficient_mJ_per_K2_per_mol_of_atoms": 2.71, "density_g_per_cm3": 7.41, "volume_Å3_per_atom": 15.37, "magnetic_order": "antiferromagnetic", "kind_of_order_is_decided_in_this_method": false, "net_moment_μB_per_formula_unit": 0.0, "dimensions_of_bonding": 3, "is_polar": false, "nearest_neighbours_Å": {"V–V": 2.47, "Nb–V": 2.97, "V–In": 2.98}, "neighbours": {"Nb": "12 V at 2.97 Å and 4 In at 3.11 Å", "V": "6 V (3 at 2.47 and 3 at 2.60 Å), 3 Nb at 2.97 Å and 3 In at 2.98 Å [icosahedron]", "In": "12 V at 2.98 Å and 4 Nb at 3.11 Å"}, "lowest_mixture_of_other_formulas": [{"formula": "NbV2In", "space_group": "Fm-3m", "share_of_atoms": 0.667, "formation_energy_eV_per_atom": -0.149, "structure_is_from": "our own calculations"}, {"formula": "V", "share_of_atoms": 0.333}], "energy_above_that_mixture_meV_per_atom": 126}, "notes_on_the_results": {"notes": ["The magnetic order is undecided, since the lowest states are too close to rank with confidence. DFT often gives a metal weak moments that the real one lacks, so this one's may not be real."]}, "run_times": {"relaxation_and_ground_state": ["The learned potential PET-OMat, first guess at the structure, which DFT may not use (6 atoms): 15 s on 4 vCPUs (Intel Xeon).", "r²SCAN single point, 11 runs: from 4 s (6 atoms, 8×8×8 k-mesh, light settings) to 94 s (6 atoms, 1,024 k-points, spin-polarised) on 4 vCPUs, summing to 6.9 min.", "r²SCAN single point (12 atoms, 256 k-points, spin-polarised, light settings): 17 s on 16 vCPUs (AMD EPYC).", "r²SCAN relaxation (6 atoms, 432 k-points, 5 steps): 15 s on 4 vCPUs (Intel Xeon).", "r²SCAN single point with band energies (6 atoms, 1,024 k-points, bands at 371 k-points, spin-polarised): 26 s on 16 vCPUs (AMD EPYC).", "Together these used 41 vCPU-minutes."]}}